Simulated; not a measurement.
{"title": "A matched pair for the selective deposition of Si: SiH₂Cl₂, with no inhibitor, on bare SiGe and on Al₂O₃", "precursor": "SiH₂Cl₂ [dichlorosilane]", "series": ["Selective deposition: SiH₂Cl₂ [dichlorosilane], with no inhibitor, on two surfaces. The first is each member in turn, and the second is amorphous Al₂O₃ with 7.2 OH per nm²"], "method": "Plane-wave PAW DFT, on periodic slabs. Learned potentials quenched any glass and proposed the poses and paths, and r²SCAN+rVV10 refined the lowest, so it gives the structures, bond lengths and charges. The other functionals' energies are single points on those structures, with hybrids only where the slab has a gap. A lower pose or path may exist, and only a few sorts of first reaction were searched.", "known_errors": "Such calculations failed our test of whether they predict a measured selectivity. A kinetic rule, which we fixed beforehand, turned their energies into a call of growth on one surface, on the other, or with no selectivity. It was right for 22 of 50 published cases (44%), where always saying “no selectivity” is right for 25. Of the 25 selective cases it got 6 and had 3 backwards, and it called 9 of the other 25 selective. Where all the functionals agreed it was right for 19 of 38. On 24 further cases it got 11, as does that same guess. This tests the slabs, the energies and that rule together, and says nothing of any one energy's accuracy. The simpler comparisons of rates that are given here weren't tested themselves, and neither they nor the methods' agreement should be read as a forecast of whether or where a film grows. Each surface is one small, ideal patch, which is taken to stay as it is. A rate is that of the most reactive site that was found, however scarce, so a face with few such sites can seem as reactive as one with many. Steps, grain boundaries, dirt, later reactions, the precursor's decomposition in the gas and the growth of nuclei are left out, so a ratio of first steps' rates isn't a film's selectivity. This method's transition states missed our check against measurements: r²SCAN+rVV10 put 18 of 19, mostly of small molecules on silicon and metals, lower against the gas than experiments do, and was off by 0.38 eV on average (76% of their mean size, or 3.7 decades in a rate at 250 °C), and rev-vdW-DF2 by 0.30 eV (59%). A second check judged r²SCAN+rVV10's mean errors by pass marks that we fixed beforehand. Its measurements are mostly of small molecules, and its desorptions mostly of weakly bound ones, near 200 K. The 55 free-energy barriers to desorption from metals were 22% off, mostly too high, which passes, but is no better than guessing one value for all (rev-vdW-DF2 was 30% off, mostly too low, and misses). Without Au and Ag r²SCAN+rVV10's error is 32%, which would miss. The 31 on bare oxides and graphite were 18% off, which passes (rev-vdW-DF2 was 29% off, and misses). The 20 prefactors of desorption were 1.5 decades off, mostly too high, which only just passes, but is no better than guessing one value for all. The 16 free-energy barriers to a first reaction on metals were 26% off, mostly too low, which misses (rev-vdW-DF2 was 26% off, mostly too low, and misses). The 14 free-energy barriers to a layer's decomposition on metals were 51% off, mostly too high, which misses, and is no better than guessing one value for all (rev-vdW-DF2 was 50% off, and misses). The worst was four times too high, in a perfect layer that left its fragments no free site, and 3 more layers gave no value. The 10 chances that a precursor reacts at a collision were 4.2 decades off, too high in 8, which misses, and is no better than guessing one value for all (rev-vdW-DF2 was 4.0 decades off, too high in 8, and misses). About half of those references are our estimates from the dose that saturates a face, whereas the calculation is for its best site. The 12 chances that H₂ or CH₄ reacts at a collision with a metal were 1.6 decades off, too high in 12, which passes (rev-vdW-DF2 was 1.0 decades off, too high in 10, and passes). The 43 full layers' densities were 27% off, which misses. On metals the outcome was right for 42 of 43 molecules that react on heating, and 18 of 27 that leave whole, which misses. Another 5 of its slowest cases hadn't ended. No rate was checked for a precursor of Mo, Ru or Hf, on a native oxide, or for any precursor on a layer. The Al₂O₃ slab isn't in its lowest form. The values here count from the slab as it was prepared, unless they say otherwise.", "definitions": "Energies are electronic ones, in eV, with no zero-point term. A binding energy, a top and a reaction energy count from the surface and the molecule apart, and are negative where they lie lower. A reaction's top is its highest saddle, or what stands in for one, and its products may lie higher still. Its barrier is that top above the whole molecule's bound state, as it's given. No barrier was searched between that state and the gas or a path's start, so the desorption barrier is taken as the binding's size. A reaction's values are those of the site where its path was followed, and its product may lie lower at another. A table of the fastest reaction's rates takes each method's own fastest at each temperature. A star marks what is bound to the surface, and ·H a molecule or ligand that has taken up a hydrogen.", "rates": {"about": "Rates are by transition-state theory, from each named method's energies on r²SCAN+rVV10's structures, with a value for each temperature. The spread is the range of the methods' logarithms. rev-vdW-DF2 and optB88-vdW are close kin, so their agreement shows little. Gases are ideal, with their translation, rigid rotation, symmetry number and spin. Calculated vibrations are r²SCAN+rVV10's harmonic ones, of the whole molecule and of the surface's light atoms that it engages. A small imaginary one counts as real, and any under 50 cm⁻¹ is raised to that. Estimated vibrations come from a rule of ours, which turns a gas's rigid motions into soft vibrations and is fitted to calculated ones, so their prefactors are only typical ones. On 919 calculated states, most of them outside that fit, it misses the free energy's thermal part by 12% on average (about 13-fold in a rate at 280 °C), and by far more with bulky ligands, so it's shifted to match a like calculated state where there is one. Every site is taken to cover 0.2 nm², to match the calculated one, to ignore its neighbours and to trap each molecule that strikes it while it's empty. Desorption follows from that by detailed balance. “At once” marks a constant over kT/h, about 10¹³ s⁻¹, where this theory fails and no spread is given. A reaction's rate is how fast an unreacted site is converted for good, if that were its only reaction. A product can fall back until its by-product leaves, or until a further step uses it up, which is assumed to take a second. Only the time that a site spends unreacted is counted, so a rate can exceed that step's. The rate includes the wait for a molecule, so it can't exceed the collisions, and methods that all reach that limit may still differ on the barrier. Tunnelling, other conformers and a weakly bound molecule's free gliding are left out, so the spread isn't the whole error. These are single steps on an ideal face, and not rates of growth.", "celsius": [400, 500, 600], "pressures_Pa": {"precursor": 10}}, "surfaces": {"bare SiGe": {"is": "bare Si₀.₅Ge₀.₅(100), with buckled dimers (p(2×2))", "note": "The alloy is one random arrangement, with each layer half Ge and every dimer Si–Ge, whereas Ge gathers at a real face.", "slab's_band_edges_from_the_vacuum_eV": {"r²SCAN+rVV10": {"highest_filled": -5.3, "lowest_empty": -4.73}, "HSE06-D3(BJ)": {"highest_filled": -5.44, "lowest_empty": -4.52}}}, "Al₂O₃": {"is": "amorphous Al₂O₃ with 7.2 OH per nm²", "note": "This is one patch of 1.1 nm² of one glass, whose sites differ from each other and from other patches'.", "slab's_band_edges_from_the_vacuum_eV": {"r²SCAN+rVV10": {"highest_filled": -6.72, "lowest_empty": -2.14}, "HSE06-D3(BJ)": {"highest_filled": -7.6, "lowest_empty": -1.92}}}}, "precursor_on_the_clean_surfaces": {"bare SiGe": {"cell": "1.22 nm², 72 atoms before the gas, 2×2 k-points and 510 eV", "doubts": ["Scissions were searched for within a row of dimers. One across the trough between two rows is given only if a pose fell that way, and its top might be lower, as one molecule's was by 0.25 eV.", "Some of these results are doubtful; see the notes after them."], "whole_molecule": {"held_by": "no bond or hydrogen bond, going by distances", "shortest_distances_Å": {"its Cl to the face's Si": 2.91}, "binding_energy_eV": {"r²SCAN+rVV10": -0.46, "rev-vdW-DF2": -0.42, "optB88-vdW": -0.52, "HSE06-D3(BJ)": -0.63, "spread": "0.21 eV (46%)"}, "vibrations": "calculated", "desorption": {"log10_rate_constant_per_second": {"r²SCAN+rVV10": [13.1, "at once", "at once"], "rev-vdW-DF2": ["at once", "at once", "at once"], "optB88-vdW": [12.6, 13.0, 13.2], "HSE06-D3(BJ)": [11.8, 12.2, 12.6]}}}, "fastest_reaction_by_r²SCAN+rVV10_at_500_C": {"equation": "SiH₂Cl₂ → SiH₂Cl* + Cl*", "doubts": ["Some of these results are doubtful; see the notes after them."], "sort": "scission of its Si–Cl bond", "lengths_at_its_top_Å": {"Si–Cl, parting": 2.21, "Si–Ge, forming": 2.97, "Cl–Si, forming": 2.43}, "barrier_eV": {"r²SCAN+rVV10": 0.16, "rev-vdW-DF2": 0.2, "optB88-vdW": 0.25, "HSE06-D3(BJ)": 0.14, "spread": "0.11 eV (69%)"}, "top_eV": {"r²SCAN+rVV10": -0.29, "rev-vdW-DF2": -0.22, "optB88-vdW": -0.27, "HSE06-D3(BJ)": -0.49, "spread": "0.27 eV (93%)"}, "reaction_energy_eV": {"r²SCAN+rVV10": -1.84, "rev-vdW-DF2": -1.61, "optB88-vdW": -1.73, "HSE06-D3(BJ)": -2.0, "spread": "0.39 eV (21%)"}, "vibrations": "calculated", "log10_prefactor_per_second_at_500_C": 11.6, "notes_on_the_results": {"doubts": ["By r²SCAN+rVV10 at 500 °C its product mostly falls back, so its rate rests on the assumed further step, and would be higher if that is quicker."]}}, "notes_on_the_results": {"doubts": ["The search for poses also met a reacted state (SiH₂Cl₂ → SiH₂Cl* + Cl*) at about -2.0 eV in r²SCAN+rVV10, below the bound molecule and every product on the surface that is given. No path to it is given, so the molecule may be held more firmly than these values and rates suggest."]}}, "Al₂O₃": {"cell": "1.11 nm², 111 atoms before the gas, 1×1 k-points and 540 eV", "doubts": ["Some of these results are doubtful; see the notes after them."], "whole_molecule": {"held_by": "1 bond between its Si and the face's O and 1 hydrogen bond between its Cl and the face's H", "shortest_distances_Å": {"its Si to the face's O": 1.87, "its Cl to the face's H": 2.15}, "its_most_stretched_bond": "Si–Cl, by 13%", "bader_charge_of_the_bound_molecule_e": 0.02, "binding_energy_eV": {"r²SCAN+rVV10": -1.11, "rev-vdW-DF2": -0.94, "optB88-vdW": -1.08, "HSE06-D3(BJ)": -1.24, "ωB97M-V": -1.15, "spread": "0.30 eV (27%)"}, "vibrations": "calculated", "desorption": {"log10_prefactor_per_second_at_500_C": 17.1, "log10_rate_constant_per_second": {"r²SCAN+rVV10": [10.2, 11.1, 11.8], "rev-vdW-DF2": [11.5, 12.2, 12.8], "optB88-vdW": [10.5, 11.4, 12.0], "HSE06-D3(BJ)": [9.3, 10.3, 11.1], "ωB97M-V": [10.0, 10.9, 11.6], "spread": [2.2, 1.9]}}}, "fastest_reaction_by_r²SCAN+rVV10_at_500_C": {"equation": "O–H* + SiH₂Cl₂ → O–SiH₂Cl* + HCl", "doubts": ["Some of these results are doubtful; see the notes after them."], "sort": "exchange of its Cl with the face's O–H", "lengths_at_its_top_Å": {"O–H, parting": 0.98, "Si–Cl, parting": 2.28, "H–Cl, forming": 2.23, "Si–O, forming": 1.77}, "barrier_eV": {"r²SCAN+rVV10": 0.46, "rev-vdW-DF2": 0.47, "optB88-vdW": 0.47, "HSE06-D3(BJ)": 0.46, "ωB97M-V": 0.47, "spread": "0.01 eV (2%)"}, "top_eV": {"r²SCAN+rVV10": -0.65, "rev-vdW-DF2": -0.47, "optB88-vdW": -0.61, "HSE06-D3(BJ)": -0.78, "ωB97M-V": -0.68, "spread": "0.31 eV (48%)"}, "reaction_energy_with_the_by_product_in_the_gas_eV": {"r²SCAN+rVV10": -0.76, "rev-vdW-DF2": -0.67, "optB88-vdW": -0.77, "HSE06-D3(BJ)": -0.82, "ωB97M-V": -0.79, "spread": "0.15 eV (20%)"}, "desorption_barrier_of_the_by_product_eV": {"r²SCAN+rVV10": 0.47, "rev-vdW-DF2": 0.43, "optB88-vdW": 0.5, "HSE06-D3(BJ)": 0.48, "ωB97M-V": 0.45, "spread": "0.07 eV (15%)"}, "vibrations": "calculated", "log10_prefactor_per_second_at_500_C": 12.4, "notes_on_the_results": {"doubts": ["An approximate top stands in for its transition state, so its rate is rough.", "Its saddle is DFT's version of a proposed path's top, and wasn't joined to the reactants and the product, so a higher one may lie on the way."]}}, "other_reactions": [{"equation": "SiH₂Cl₂ → SiH₂Cl* + Cl*, with one of the face's OH pulled off it and onto the Si, so that the unit has no bond to the face", "doubts": ["Some of these results are doubtful; see the notes after them."], "r²SCAN+rVV10": {"top_eV": -0.6, "reaction_energy_eV": -0.98}, "notes_on_the_results": {"doubts": ["At 500 °C its product mostly falls back.", "Its product is a neutral SiH₃OCl with no bond to the face, which could desorb. That wasn't calculated, so its rate isn't that of anything's staying, and leaves out any escape before that product falls back."]}}], "notes_on_the_results": {"doubts": ["One of the face's protons moved to, or well towards, another atom under the bound molecule. The binding includes that, and no barrier to it was searched for."]}}}, "comparison": {"about": "These are calculated steps on ideal slabs, and no forecast of whether or where a film grows, even where the methods agree. A rule that we built on such steps called 22 of 50 published cases of selective deposition rightly (44%), where always saying “no selectivity” gets 25. What follows comes from the same states as the rates above. The precursor's uptake is how often an empty site gains it for at least a second. Where the bound molecule stays that long, every collision is assumed to count, less any that a calculated saddle before that state turns back. Otherwise it's the collisions times the chance of its likeliest reaction that leaves its central atom there. It has a range where a product can fall back or carry that atom off, or where the whole molecule, if it ignored its neighbours, would fill most sites but leaves within a second, as the further step that uses that state up takes a second or no time. Where r²SCAN+rVV10 has a by-product leave within that second, its calculated exit is the further step, and gives no range.", "log10_of_the_precursor's_uptake_on_bare SiGe_over_that_on_Al₂O₃": {"r²SCAN+rVV10": [-1.8, "-2.9 to -1.0", "-3.8 to -0.8"], "rev-vdW-DF2": ["-2.0 to -0.5", "-3.1 to -0.3", "-4.0 to -0.2"], "optB88-vdW": ["-2.2 to -1.2", "-3.3 to -0.9", "-4.2 to -0.7"], "HSE06-D3(BJ)": [-1.4, "-2.6 to -0.6", "-3.6 to -0.4"], "spread": [1.3, 0.7, 0.6]}, "at_500_C": "By r²SCAN+rVV10, on bare SiGe the precursor is taken up by reacting (SiH₂Cl₂ → SiH₂Cl* + Cl*), at about 10^0 s⁻¹, or at about 10^1 s⁻¹ if that product, which can fall back, is used up at once. On bare SiGe that reaction may have an easier way than the one that is given, so the rate may be too low. On bare SiGe a reaction whose path wasn't found could be faster. On Al₂O₃ the precursor is taken up by reacting (O–H* + SiH₂Cl₂ → O–SiH₂Cl* + HCl), at very roughly 10^2 s⁻¹. On Al₂O₃ the top is approximate, so the rate is rough. On Al₂O₃ part of that reaction's way has no calculated top, so the rate may be too high. Its calculated uptake is at least tenfold faster on Al₂O₃ by r²SCAN+rVV10, but left undecided between the two by rev-vdW-DF2, optB88-vdW and HSE06-D3(BJ). It's over 1 s⁻¹ on both by HSE06-D3(BJ)."}, "run_times": {"about": "Measured hours of all the calculations that this pair draws on, most of which other records share. A card is a GPU.", "programs": ["dft", "dft", "PET-MAD-S 1.6.0", "simple-dftd3 1.7"], "r²SCAN+rVV10": {"core_hours": 154.46}, "rev-vdW-DF2": {"core_hours": 8.06}, "optB88-vdW": {"core_hours": 8.02}, "HSE06-D3(BJ)": {"core_hours": 28.57}, "ωB97M-V": {"core_hours": 38.88, "card_hours": 0.01}, "searches, and other runs": {"core_hours": 125.63, "card_hours": 0.14}}}